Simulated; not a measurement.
{"formula": "HfNi6Sb", "space_group": "P4/mmm", "property": "relaxed structure and formation energy", "method": {"name": "r²SCAN", "program": "dft", "known_error": "On alloys and other crystals with few anions or none in our tests, it missed measured formation enthalpies by 0.05 eV per atom and volumes by 1.5% on average. Its competing phases and elements may have used any of our builds. Put on one zero, their energies agreed within 0.13 meV per atom in nine of ten, but about one magnetic run in fifty ended in another state."}, "notes": ["A learned potential took the relaxation's first steps, and DFT finished it. No distortion of lower symmetry was looked for, except any that an order of spins or orbitals brings, so the crystal may be unstable against one.", "The values with spin–orbit coupling rest on a further run, with no atom moved. All the others leave it out.", "The hull is built from a list of measured and predicted phases of these elements, in the same method. Most of those were relaxed by a learned potential and then loosely by DFT, which in a few left the potential's cell as it was.", "In our tests the cohesive energies of 22 transition metals missed by 0.4 eV per atom on average, and a compound carries its elements' errors in proportion.", "The states at the Fermi level are averaged over about 0.1 eV.", "A label such as Ni1 counts that element's sites, in the structure's order.", "The formation energy is relative to hcp Hf, ferromagnetic fcc Ni and rhombohedral Sb.", "Our list of phases has no other structure of this formula, so none was compared."], "values": {"formation_energy_eV_per_atom": -0.286, "energy_above_hull_meV_per_atom": 29, "cohesive_energy_eV_per_atom": 4.89, "band_gap_eV": 0.0, "states_at_fermi_level_per_eV_per_atom": 0.4, "unenhanced_sommerfeld_coefficient_mJ_per_K2_per_mol_of_atoms": 0.95, "density_g_per_cm3": 10.76, "volume_Å3_per_atom": 12.58, "magnetic_order": "none", "formation_energy_with_spin_orbit_eV_per_atom": -0.287, "band_gap_with_spin_orbit_eV": 0.0, "states_at_fermi_level_with_spin_orbit_per_eV_per_atom": 0.41, "dimensions_of_bonding": 3, "is_polar": false, "nearest_neighbours_Å": {"Hf–Ni": 2.61, "Ni–Ni": 2.61, "Ni–Sb": 2.61}, "neighbours": {"Hf": "12 Ni (8 at 2.61 and 4 at 2.62 Å) [cuboctahedron]", "Ni1": "8 Ni at 2.61 Å and 4 Hf at 2.62 Å [cuboctahedron]", "Ni2": "8 Ni at 2.61 Å and 4 Sb at 2.62 Å [cuboctahedron]", "Ni3": "8 Ni (4 at 2.61 and 4 at 2.62 Å), 2 Sb at 2.61 Å and 2 Hf at 2.61 Å [cuboctahedron]", "Sb": "12 Ni (8 at 2.61 and 4 at 2.62 Å) [cuboctahedron]"}, "shortest_distances_of_other_pairs_Å": {"Hf–Sb": 3.67, "Hf–Hf": 3.7, "Sb–Sb": 3.7}, "lowest_mixture_of_other_formulas": [{"formula": "HfNi3", "space_group": "P6_3/mmc", "share_of_atoms": 0.5, "formation_energy_eV_per_atom": -0.501}, {"formula": "NiSb", "space_group": "P6_3/mmc", "share_of_atoms": 0.25, "formation_energy_eV_per_atom": -0.255, "structure_is_from": "the Materials Project"}, {"formula": "Ni", "share_of_atoms": 0.25}], "energy_above_that_mixture_meV_per_atom": 29}, "structure": {"cell": {"a": 3.701, "c": 7.347}, "sites": [["Hf", "1a", 0, 0, 0], ["Ni", "1c", 0.5, 0.5, 0], ["Ni", "1d", 0.5, 0.5, 0.5], ["Ni", "4i", 0, 0.5, 0.2504], ["Sb", "1b", 0, 0, 0.5]], "relaxed_in": "r²SCAN", "before_relaxation": {"source": "a calculated one from the Alexandria database", "space_group": "P4/mmm", "cell": {"a": 3.739, "c": 7.421}, "sites": [["Hf", "1a", 0, 0, 0], ["Ni", "1c", 0.5, 0.5, 0], ["Ni", "1d", 0.5, 0.5, 0.5], ["Ni", "4i", 0, 0.5, 0.2498], ["Sb", "1b", 0, 0, 0.5]]}}, "notes_on_the_results": {"notes": ["The relaxed crystal is itself among the listed phases, one from Alexandria.", "No lower state came from starting with parallel spins."]}, "run_times": {"relaxation_and_ground_state": ["The learned potential PET-OMat, first guess at the structure, which DFT may not use (8 atoms): 10 s on 4 vCPUs (AMD EPYC).", "r²SCAN single point, 5 runs (8 atoms): from 6 s (294 k-points, light settings) to 14 s (968 k-points) on 4 vCPUs (AMD EPYC), summing to 48 s.", "r²SCAN relaxation (8 atoms, 384 k-points, 5 steps): 13 s on 4 vCPUs (AMD EPYC).", "r²SCAN single point with band energies (8 atoms, 432 k-points, bands at 205 k-points): 17 s on 4 vCPUs (AMD EPYC).", "r²SCAN single point with density of states (8 atoms, 216 k-points, 1,728-point k-mesh for the density of states): 12 s on 4 vCPUs (AMD EPYC).", "r²SCAN+SOC single point with density of states (8 atoms, 216 k-points, 1,728-point k-mesh for the density of states): 19 s on 16 vCPUs (AMD EPYC).", "Together these used 12 vCPU-minutes."]}}